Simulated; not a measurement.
{"formula": "La5Pd2Au2", "space_group": "Cmce", "property": "electric field gradients and quadrupole couplings", "method": {"name": "r²SCAN", "program": "our DFT code", "known_error": "These runs use's own PAW data, which differ from the ground state's."}, "notes": ["The gradients are for atoms at rest. Vzz is the tensor's principal value of largest size. A coupling is the size of eQVzz/h, for the isotope's tabulated quadrupole moment Q (Stone, IAEA, INDC(NDS)-0833, 2021). A site's number counts its element's sites in the structure's order.", "Spin–orbit coupling is left out, which can move the gradients at and beside Au. In our tests it moved some heavy elements' by next to nothing, and Bi's in Bi₂Se₃ by over half."], "caution": "Some of these results are doubtful; see the notes after them.", "values": {"sites": {"La1": {"Vzz_1e21_V_per_m2": 0.91, "asymmetry": 0.93, "isotope": "139La", "quadrupole_coupling_size_MHz": 4.53, "highest_NQR_line_MHz": 0.88}, "La2": {"Vzz_1e21_V_per_m2": -5.05, "asymmetry": 0.59, "isotope": "139La", "quadrupole_coupling_size_MHz": 25.2, "highest_NQR_line_MHz": 5.19}, "Pd": {"Vzz_1e21_V_per_m2": 6.45, "asymmetry": 0.42, "isotope": "105Pd", "quadrupole_coupling_size_MHz": 103, "highest_NQR_line_MHz": 29.9}, "Au": {"Vzz_1e21_V_per_m2": -19.1, "asymmetry": 0.66, "Vzz_axis": "along a (towards a neighbouring La)", "isotope": "197Au", "quadrupole_coupling_size_MHz": 253, "highest_NQR_line_MHz": 135}}}, "structure": {"cell": {"a": 16.347, "b": 7.707, "c": 7.999}, "sites": [["La", "4a", 0, 0, 0], ["La", "16g", 0.1364, 0.1695, 0.3297], ["Pd", "8f", 0, 0.128, 0.6284], ["Au", "8d", 0.2082, 0, 0]], "relaxed_in": "r²SCAN", "starting_structure": "a calculated one from the Alexandria database"}, "ground_state": {"method": "r²SCAN", "program": "our DFT code", "energy_above_hull_meV_per_atom": 55, "magnetic_order": "none"}, "notes_on_the_results": {"notes": ["By Löwdin's projections in our DFT code, Au's d orbitals hold 9.56 electrons, and dxy + dx²−y² − (dxz + dyz)/2 − dz² is +0.02, with z along the axis of Vzz. These counts move charge from anions to cations, so they compare only between sites with like neighbours, and to about 0.03 electron. A positive imbalance makes Vzz more positive, but uneven p orbitals, which aren't counted, often outweigh it.", "The gradient at Pd is what is left of large parts that cancel. In our repeats of gradients over 0.3 × 10²¹ V/m² that passed our other checks, our DFT code's and VASP's sizes differed by over a quarter at 3 of 36 sites of Pd.", "The gradient at Au is less sure than the known error says. Those of linear gold(I) were 11 to 38% too small, and those of square-planar gold(III) up to 1.9 mm/s off, most of all where the measured one is near zero.", "At La1, La2 and Pd, a coarser mesh of k-points may change the gradient by up to a quarter, or by 0.04 × 10²¹ V/m² where it is small.", "Where the asymmetry is near 1, Vzz's sign and axis say little."]}, "run_times": {"this_property": ["Our DFT code, r²SCAN single point with electric field gradients (18 atoms, 420 k-points): 2.7 min on 4 vCPUs (Intel Xeon).", "Our DFT code, r²SCAN single point with electric field gradients on a coarser k-mesh as a check (18 atoms, 200 k-points): 94 s on 4 vCPUs (Intel Xeon).", "Our DFT code, r²SCAN single point (18 atoms, 200 k-points): 43 s on 16 vCPUs (Intel Xeon).", "Together these used 29 vCPU-minutes."]}}